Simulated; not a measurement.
{"formula": "Y2Au4Ga3Al", "space_group": "P-4m2", "property": "plasma frequency and Fermi velocity", "method": {"name": "r²SCAN", "program": "The DFT code and BoltzTraP2 26.3.1", "known_error": "In our tests on 28 metals, its plasma frequencies missed the measured ones by 13% in the median and were mostly too high, most of all in the magnets Fe and FeSn, at 1.7 and 2.6 times the measured."}, "notes": ["BoltzTraP2 interpolated the bands from 680 irreducible k-points. The sums over the Fermi surface are at 300 K, without spin–orbit coupling. The plasma frequency is Drude's, unscreened. All electrons are taken to have one mean free path λ, which isn't calculated. Correlations that make electrons heavier are left out."], "values": {"plasma_frequency_eV": 5.64, "rms_fermi_velocity_1e5_m_per_s": 7.53, "resistivity_times_mean_free_path_1e-16_ohm_m2": 12.3, "lowest_plasma_frequency_eV": 5.31, "highest_plasma_frequency_eV": 5.8, "resistivity_times_mean_free_path_along_best_axis_1e-16_ohm_m2": 11.5, "resistivity_times_mean_free_path_along_worst_axis_1e-16_ohm_m2": 14.4}, "structure": {"cell": {"a": 4.277, "c": 10.676}, "sites": [["Y", "2g", 0, 0.5, 0.2454], ["Au", "1a", 0, 0, 0], ["Au", "1b", 0.5, 0.5, 0], ["Au", "2g", 0, 0.5, 0.6336], ["Ga", "1c", 0.5, 0.5, 0.5], ["Ga", "2g", 0, 0.5, 0.8643], ["Al", "1d", 0, 0, 0.5]], "relaxed_in": "r²SCAN", "starting_structure": "a calculated one from the Alexandria database"}, "ground_state": {"method": "r²SCAN", "program": "dft", "energy_above_hull_meV_per_atom": 1, "magnetic_order": "none"}, "notes_on_the_results": {"notes": ["The plasma frequency is 5.80 eV in the ab plane and 5.31 along c, with a root mean square of 5.64. On their own k-mesh, these sums have 0.42 states per eV and atom at the Fermi level.", "The resistivity times λ is 11.5 × 10⁻¹⁶ Ω m² in the ab plane and 14.4 along c, with a harmonic mean of 12.3."]}, "run_times": {"this_property": ["r²SCAN single point with band energies (10 atoms, 256 k-points, bands at 50 k-points): 22 s on 4 vCPUs (AMD EPYC).", "r²SCAN single point with band energies, 6 runs (10 atoms, 256 k-points): from 14 s (bands at 112 k-points) to 35 s (bands at 320 k-points) on 16 vCPUs (AMD EPYC), summing to 2.5 min.", "BoltzTraP2, band interpolation and Boltzmann transport, 4 runs (10 atoms, 6 bands): from 8 s (50 irreducible k-points) to 10 s (680 irreducible k-points) on 4 vCPUs (AMD EPYC), summing to 36 s.", "Together these used 45 vCPU-minutes."]}}